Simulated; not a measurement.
{"formula": "CuTi2S4", "space_group": "Fd-3m", "property": "plasma frequency and Fermi velocity", "method": {"name": "r²SCAN", "program": "The DFT code and BoltzTraP2 26.3.1", "known_error": "In our tests on 28 metals, its plasma frequencies missed the measured ones by 13% in the median and were mostly too high, most of all in the magnets Fe and FeSn, at 1.7 and 2.6 times the measured."}, "notes": ["BoltzTraP2 interpolated the bands from 511 irreducible k-points. The sums over the Fermi surface are at 300 K, without spin–orbit coupling. The plasma frequency is Drude's, unscreened. All electrons are taken to have one mean free path λ, which isn't calculated. Correlations that make electrons heavier are left out.", "These are the figures of the magnetic order that is given, and can change much with that order.", "The remaining notes are on the crystal's structure and ground state.", "Without a U, r²SCAN can turn an insulating sulfide or selenide with moments into a metal, as r²SCAN did GaV₄S₈ in our tests, though most such metals had no gap in HSE06 either."], "caution": "The crystal's structure or ground state is in some doubt; see the notes after the results.", "structure": {"origin_choice": 2, "cell": {"a": 9.981}, "sites": [["Cu", "8a", 0.125, 0.125, 0.125], ["Ti", "16d", 0.5, 0.5, 0.5], ["S", "32e", 0.2547, 0.2547, 0.2547]], "relaxed_in": "r²SCAN", "starting_structure": "a measured one from the Crystallography Open Database"}, "values": {"plasma_frequency_eV": 2.32, "rms_fermi_velocity_1e5_m_per_s": 2.87, "resistivity_times_mean_free_path_1e-16_ohm_m2": 27.3, "spin_polarisation_of_current_percent": 48}, "ground_state": {"method": "r²SCAN", "program": "dft", "energy_above_hull_meV_per_atom": 0, "magnetic_order": "ferromagnetic"}, "notes_on_the_results": {"notes": ["The mean plasma frequency is 1.99 eV for the majority spin and 1.18 eV for the minority spin, which add in squares. In these sums the two spins have 0.34 and 0.10 states per eV and atom, with root-mean-square velocities of 2.82 and 3.03 × 10⁵ m/s. With one relaxation time, the current's spin polarisation is 48%, in favour of the majority spin.", "The remaining notes are on the crystal's structure and ground state.", "Only estimates put some other structures of this formula higher, so one may still be lower. They rest partly on a stored DFT result in the DFT code's r²SCAN+rVV10, shifted by a fit to the scale of the DFT code's r²SCAN, and partly on a structure that a learned potential relaxed, and DFT didn't.", "DFT often gives a metal weak moments that the real one lacks, so this one's may not be real."]}, "run_times": {"this_property": ["r²SCAN single point with band energies, 9 runs (14 atoms, 7×7×7 k-mesh, spin-polarised): from 10 s (bands at 20 k-points) to 86 s (bands at 511 k-points) on 16 vCPUs, summing to 6.4 min.", "BoltzTraP2, band interpolation and Boltzmann transport, 5 runs (14 atoms): from 4 s (12 bands, 45 irreducible k-points) to 10 s (12 bands, 511 irreducible k-points) on 4 vCPUs (Intel Xeon), summing to 29 s.", "Together these used 1.7 vCPU-hours."]}}